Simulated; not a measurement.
{"formula": "WRuRhIr", "space_group": "Pmmm", "property": "orbital make-up of the electronic states", "method": {"name": "r²SCAN, with Löwdin's projections of the states", "program": "our DFT code", "known_error": "In our tests on 61 crystals, our DFT code and VASP agreed within 0.05 eV on a centre and 1 point on a share nine times in ten, but another choice of orbitals often changes a share by 10 to 60% of itself, and typically moves a centre by 0.1 eV, or by 0.3 for an early metal's d and 0.7 for a metal's p."}, "notes": ["Our DFT code projects the states on free atoms' orbitals, made orthogonal by Löwdin's method, and our own script averages over energy, so counts and shares are approximate.", "A shell's centre is the mean energy of the middle 80% of its filled states, over all its element's atoms, and its marks are the means around their 10% and 90% points. Its count includes its share of the bonds, so a formally empty shell has one too.", "Energies are from the Fermi level, and states are counted down to −12 eV, or −17 for W 5d. A shell may have gaps between its marks, so its centre is a mean and needn't be a level. Weight in a distant band can pull a mark far out, and the centre too.", "Densities of states are of both spins, and are converged to about 5%, except beside narrow peaks and in dips. Those at the Fermi level are averaged over about 0.1 eV, so beside a steep edge they take in its tail.", "The rest of the states lies in shells that aren't named, such as most elements' outer s, or in no orbital, as between the atoms. Most metals' empty p shells aren't projected on, so their neighbours' counts and shares take in part of that weight.", "These states are calculated without spin–orbit coupling, which would split Ir 5d and W 5d."], "values": {"filled_shells": {"W 5d": {"electrons_per_atom": 4.7, "centre_eV": -3.78, "lower_mark_eV": -6.3, "upper_mark_eV": -1.3}, "Ru 4d": {"electrons_per_atom": 7.2, "centre_eV": -3.13, "lower_mark_eV": -6.0, "upper_mark_eV": -0.8}, "Rh 4d": {"electrons_per_atom": 8.1, "centre_eV": -3.53, "lower_mark_eV": -6.0, "upper_mark_eV": -1.2}, "Ir 5d": {"electrons_per_atom": 7.8, "centre_eV": -3.82, "lower_mark_eV": -6.1, "upper_mark_eV": -1.2}}, "states_at_the_fermi_level_per_eV_per_atom": 0.4, "mean_states_per_eV_per_atom_in_ranges_from_the_fermi_level": {"−1.5 to 0 eV": 0.81, "−0.3 to 0 eV": 0.46, "0 to 0.3 eV": 0.43, "0 to 1.5 eV": 0.94}, "shares_at_the_fermi_level_percent": {"Ru 4d": 32, "Ir 5d": 23, "Rh 4d": 19, "W 5d": 18, "the rest": 8}, "states_at_the_fermi_level_per_eV_per_atom_of_its_element": {"W 5d": 0.29, "Ru 4d": 0.51, "Rh 4d": 0.3, "Ir 5d": 0.36}}, "structure": {"cell": {"a": 3.806, "b": 3.834, "c": 3.888}, "sites": [["W", "1a", 0, 0, 0], ["Ru", "1f", 0.5, 0.5, 0], ["Rh", "1g", 0, 0.5, 0.5], ["Ir", "1d", 0.5, 0, 0.5]], "relaxed_in": "r²SCAN", "starting_structure": "a calculated one from the Alexandria database"}, "ground_state": {"method": "r²SCAN", "program": "our DFT code", "energy_above_hull_meV_per_atom": 57, "magnetic_order": "none"}, "notes_on_the_results": {"notes": ["Within 1.5 eV of the Fermi level the density of states, per eV and atom and averaged over about 0.1 eV, is highest (1.36) at +1.25 eV. Within 1.5 eV of the Fermi level it is lowest (0.40) at the Fermi level."]}, "run_times": {"this_property": ["Our DFT code, r²SCAN single point with density of states (4 atoms, 9×9×9 k-mesh, 17×17×17 k-mesh for the density of states): 48 s on 4 vCPUs (Intel Xeon)."]}}